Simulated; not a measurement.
{"formula": "La2YCo", "space_group": "Pnma", "property": "a calculation that gave no result", "of": {"calculation": "the spins' linear response", "settings": {"transition": "Néel", "functional": "r2SCAN"}}, "method": {"name": "the spins' linear response, for the crystal as relaxed in r²SCAN", "program": "dft"}, "notes": ["The remaining notes are on the crystal's structure and ground state.", "r²SCAN puts the magnetic metals Cr, Fe and Co too low in energy beside many of their compounds, so one that has been made can seem unstable, most of all where that element is among its competing phases.", "r²SCAN can give a metal moments that are too large, or that the real one lacks, and can choose the wrong order."], "caution": "The crystal's structure or ground state is in some doubt; see the notes after the results.", "structure": {"cell": {"a": 7.169, "b": 10.189, "c": 6.334}, "sites": [["La", "8d", 0.1687, 0.0738, 0.1792], ["Y", "4c", 0.0427, 0.25, 0.6621], ["Co", "4c", 0.3766, 0.25, 0.4387]], "relaxed_in": "r²SCAN", "starting_structure": "a calculated one from the Alexandria database"}, "ground_state": {"method": "r²SCAN", "program": "dft", "energy_above_hull_meV_per_atom": 68, "magnetic_order": "antiferromagnetic", "kind_of_order_is_decided_in_this_method": false}, "notes_on_the_results": {"notes": ["The calculation in r²SCAN gave no ordering temperature. The response couldn't be completed, as happens where a moment dies on the finer mesh or the state is unstable, so there are no values.", "The remaining notes are on the crystal's structure and ground state.", "The magnetic order is undecided, since the lowest states are too close to rank with confidence."]}, "run_times": {"this_calculation": ["r²SCAN single point (16 atoms, 36 k-points, spin-polarised, light settings): 17 s on 16 vCPUs (AMD EPYC).", "r²SCAN single point with exchange couplings, stopped by an error (16 atoms, 216 k-points, spin-polarised): 19 min on 16 vCPUs (Intel Xeon).", "Together these used 5.3 vCPU-hours."]}}